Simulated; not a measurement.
{"formula": "BaSrY4O8", "space_group": "Pmc2_1", "property": "band gap under pressure", "method": {"name": "r²SCAN, from cells of slightly less and more volume with the shape and atoms relaxed, at 0 K", "program": "dft", "known_error": "In our tests of r²SCAN on nine mostly stiff crystals without moments, the gap's dE/d ln V was on average 1.0 eV from the measured one and its dE/dP 7 meV per GPa, though a soft crystal's error per GPa can be many times that."}, "notes": ["The remaining notes are on the crystal's structure and ground state.", "The gap in r²SCAN is typically 20 to 30% too narrow, by our tests."], "caution": "Some of these results are doubtful; see the notes after them.", "structure": {"cell": {"a": 3.432, "b": 12.039, "c": 10.248}, "sites": [["Ba", "2a", 0, 0.1, 0], ["Sr", "2b", 0.5, 0.3987, 0.4934], ["Y", "2a", 0, 0.1428, 0.6709], ["Y", "2a", 0, 0.3628, 0.17], ["Y", "2b", 0.5, 0.1438, 0.3256], ["Y", "2b", 0.5, 0.3658, 0.8209], ["O", "2a", 0, 0.0337, 0.2654], ["O", "2a", 0, 0.2732, 0.3703], ["O", "2a", 0, 0.3304, 0.67], ["O", "2a", 0, 0.4233, 0.9573], ["O", "2b", 0.5, 0.0893, 0.5372], ["O", "2b", 0.5, 0.1793, 0.8165], ["O", "2b", 0.5, 0.2345, 0.129], ["O", "2b", 0.5, 0.4663, 0.2315]], "relaxed_in": "r²SCAN", "starting_structure": "a calculated one from the Materials Project"}, "values": {"gap_slope_with_pressure_meV_per_GPa": 3.2, "gap_slope_with_log_volume_eV": -0.39, "least_direct_gap_slope_with_log_volume_eV": -0.39, "hydrostatic_bulk_modulus_GPa": 122}, "ground_state": {"method": "r²SCAN", "program": "dft", "energy_above_hull_meV_per_atom": 4, "band_gap_eV": 4.0, "magnetic_order": "none"}, "notes_on_the_results": {"notes": ["With 2% less and more volume (steps of 0.02 in ln V), and the shape and atoms relaxed, the pressure changes by +2.52 and −2.35 GPa, which is a bulk modulus of 122 GPa. Each 1% of volume changes a by 0.24%, b by 0.32% and c by 0.44%.", "The r²SCAN gap changes by +6 meV when squeezed and by −10 meV when stretched, so dE/d ln V is −0.39 eV and dE/dP is 3.2 meV per GPa.", "The gap stays direct, so the least direct gap has nearly the same slope.", "A slope of under 1 eV in the volume is within the method's error, so even its sign is unsure."]}, "run_times": {"this_property": ["r²SCAN relaxation in a fixed cell, 6 runs (28 atoms, 108 k-points): from 33 s (4 steps) to 63 s (5 steps) on 16 vCPUs (AMD EPYC), summing to 4.5 min.", "r²SCAN single point with band energies, 3 runs (28 atoms, 24 k-points, bands at 36 k-points): 18 to 21 s each on 16 vCPUs (AMD EPYC), summing to 59 s.", "Together these used 88 vCPU-minutes."]}}